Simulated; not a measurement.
{"formula": "RbMnHfS3", "space_group": "Cmcm", "property": "magnetic ground state among collinear orders", "method": {"name": "r²SCAN", "program": "dft", "known_error": "On metals of V to Ni other than oxides and halides in our tests, it told rightly whether a magnet has a net moment or is an antiferromagnet in 82 of 96, made strong magnets' net moments 14% too large on average, and gave moments to 13 of 22 that have no magnetic order. Its competing phases and elements may have used any of our builds. Put on one zero, their energies agreed within 0.13 meV per atom in nine of ten, but about one magnetic run in fifty ended in another state."}, "notes": ["The moments are spins alone, and a site's is that within a sphere whose radius is about 0.4 of its atom's shortest bond.", "A label such as S1 counts that element's sites, in the structure's order.", "The values with spin–orbit coupling rest on a further run, with no atom moved and the spins started along c. All the others leave it out.", "Without a U, r²SCAN can turn an insulating sulfide or selenide with moments into a metal, as r²SCAN did GaV₄S₈ in our tests, though most such metals had no gap in HSE06 either.", "r²SCAN can give a metal moments that are too large, or that the real one lacks, and can choose the wrong order."], "caution": "Some of these results are doubtful; see the notes after them.", "structure": {"cell": {"a": 3.795, "b": 14.873, "c": 9.888}, "sites": [["Rb", "4c", 0, 0.2607, 0.25], ["Mn", "4c", 0, 0.539, 0.25], ["Hf", "4a", 0, 0, 0], ["S", "4c", 0, 0.944, 0.25], ["S", "8f", 0, 0.3836, 0.5463]], "relaxed_in": "r²SCAN", "starting_structure": "a calculated one from the Open Quantum Materials Database"}, "values": {"magnetic_order": "ferromagnetic", "kind_of_order_is_decided_in_this_method": false, "net_moment_μB_per_formula_unit": 4.0, "magnetisation_T": 0.33, "site_moments_μB": {"Mn": 3.68, "Hf": -0.19, "S1": 0.07, "S2": 0.04}, "spin_polarisation_at_fermi_level_percent": -100, "whole_band_gap_of_the_insulating_spin_eV": 1.2, "with_spin_orbit": {"sizes_of_spin_moments_μB": {"Mn": 3.68, "Hf": 0.19}, "net_spin_moment_μB_per_formula_unit": 4.0}, "without_it_on_the_same_k_points": {"sizes_of_spin_moments_μB": {"Mn": 3.68, "Hf": 0.19}, "net_spin_moment_μB_per_formula_unit": 4.0}, "list_of_orders": [{"order": "parallel spins", "energy_meV_per_magnetic_atom": 0}, {"order": "spins opposed in none of the Mn–Mn pairs at 3.80 Å, none at 5.08 Å and all at 7.67 Å", "energy_meV_per_magnetic_atom": 0.5}, {"order": "spins opposed in all of the Mn–Mn pairs at 3.80 Å, all at 5.08 Å and half at 7.67 Å", "energy_meV_per_magnetic_atom": 34}, {"order": "spins opposed in none of the Mn–Mn pairs at 3.80 Å, half at 5.08 Å and all at 7.67 Å", "energy_meV_per_magnetic_atom": 91}]}, "ground_state": {"method": "r²SCAN", "program": "dft", "energy_above_hull_meV_per_atom": 42}, "notes_on_the_results": {"notes": ["By their coarse meshes of k-points, the list's energies can be several meV off.", "The polarisation is averaged over about 0.1 eV, and is negative since it favours the minority spin.", "The magnetic order is undecided, since the lowest states are too close to rank with confidence. One of them has opposed spins and no net moment, and the values are for another. The pairs that S bridges at over 140° are Hf–S–Hf at 4.94 Å (143°), all parallel.", "This is the lowest state found from ten collinear starts. The list's distances and energies, per Mn, are from rougher runs with fewer k-points, on the structure relaxed from parallel spins. With the full k-points, and relaxed only where that promised a gain, the best other state lies 0.2 meV per Mn higher. The list leaves out further states, from +93 up.", "It is a half-metal, with its gap in the majority spin."]}}